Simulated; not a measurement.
{"material": "amorphous Si₅₁Ge₂₅Sr₂₄ oxide", "nominal_atomic_percent": {"Ge": 9.06, "O": 63.77, "Si": 18.48, "Sr": 8.7}, "how_its_cells_were_made": "The learned potential PET-MAD-S 1.6 cooled 6 melts of about 99 atoms (starting temperature 3700 to 4200 K) at 82 to 92 K/ps, with its pressure corrected to DFT's, to 45% of their starting temperature, and then to 300 K in a few ps. VASP, in r²SCAN+rVV10 without spin, then relaxed each glass's atoms and volume at 0 K. Springs kept the hot anions from pairing. So fast a quench leaves more disorder than a real glass has, and the composition may really crystallise or unmix.", "cell": "Number 6 of 6. One cell's values scatter about the glass's.", "atoms_in_the_cell": {"Ge": 9, "O": 63, "Si": 18, "Sr": 9}, "structure": {"method": "A learned potential's quench, last relaxed in r²SCAN+rVV10 by our DFT code.", "cubic_cell_side_angstrom": 11.159, "positions_angstrom": {"Ge": [[1.51, 9.67, 4.12], [4.16, 2.02, 8.42], [5.65, 10.69, 10.85], [0.68, 10.5, 1.25], [0.77, 10.73, 6.88], [4.84, 9.52, 4.82], [1.01, 8.14, 8.5], [2.51, 10.83, 9.75], [6.01, 7.06, 5.34]], "O": [[4.15, 10.13, 10.19], [0.98, 7.92, 4.07], [8.69, 7.74, 11.01], [0.59, 4.97, 9.81], [3.21, 1.43, 9.74], [4.89, 6.0, 4.46], [5.97, 7.91, 11.02], [9.3, 9.79, 9.23], [8.35, 1.57, 0.64], [7.19, 5.51, 0.25], [10.69, 9.82, 4.33], [10.67, 7.62, 9.3], [4.79, 3.57, 8.81], [6.28, 8.58, 4.35], [9.09, 5.3, 2.55], [7.69, 0.17, 3.28], [10.44, 0.4, 1.64], [9.93, 2.77, 2.45], [3.45, 2.2, 6.8], [7.43, 10.6, 7.27], [1.99, 9.01, 9.62], [6.01, 1.25, 10.67], [7.63, 6.39, 4.61], [8.84, 3.01, 6.08], [3.33, 2.52, 1.79], [6.62, 3.86, 4.71], [10.68, 4.51, 4.41], [4.93, 10.68, 6.16], [6.31, 6.18, 6.91], [6.71, 3.76, 7.29], [9.56, 7.72, 3.29], [5.9, 5.53, 9.25], [4.99, 10.95, 3.61], [5.82, 1.82, 2.2], [1.57, 0.22, 8.3], [1.57, 0.16, 0.01], [3.21, 9.05, 4.3], [4.14, 5.03, 6.91], [10.32, 0.15, 6.96], [0.45, 4.72, 1.85], [10.15, 7.46, 5.87], [6.21, 10.45, 1.33], [1.69, 10.96, 5.38], [0.4, 2.36, 5.77], [1.03, 8.96, 6.97], [6.85, 10.04, 9.73], [2.15, 3.91, 7.96], [7.44, 7.31, 2.05], [5.17, 3.75, 0.23], [5.15, 4.29, 2.63], [4.73, 8.1, 6.19], [8.3, 1.08, 9.21], [11.1, 8.98, 1.06], [5.52, 0.93, 8.16], [1.66, 6.58, 7.95], [6.69, 1.5, 5.81], [7.42, 3.4, 10.04], [1.88, 4.52, 5.56], [3.99, 3.54, 4.9], [10.71, 2.36, 10.95], [1.71, 10.68, 2.68], [11.02, 4.65, 7.16], [8.1, 7.54, 8.44]], "Si": [[4.84, 3.03, 1.66], [1.07, 5.06, 8.31], [6.22, 0.31, 2.67], [10.55, 8.18, 4.54], [6.13, 0.35, 6.79], [7.19, 7.12, 0.44], [5.17, 4.41, 4.21], [7.49, 1.85, 10.46], [10.4, 4.32, 2.8], [0.35, 3.93, 5.68], [7.26, 3.03, 5.96], [3.12, 3.8, 6.46], [6.3, 4.51, 10.5], [9.91, 1.86, 1.06], [9.12, 8.17, 9.44], [8.01, 10.68, 8.78], [5.53, 4.8, 7.78], [8.36, 6.6, 3.19]], "Sr": [[8.72, 9.65, 1.88], [10.48, 2.19, 8.23], [2.7, 6.92, 5.54], [9.59, 1.0, 4.72], [5.65, 8.0, 8.64], [3.11, 1.4, 4.05], [8.77, 5.83, 6.8], [11.04, 6.61, 0.51], [1.82, 3.15, 0.03]]}}, "density": {"method": "The volume that VASP's r²SCAN+rVV10 gave after the learned potential's quench.", "known_error": "It was 4% from the measured density (root mean square) in 45 oxide glasses and dense films.", "g_per_cm3": 3.53}, "thermal_conductivity": {"method": "Calculated by the harmonic theory of Allen and Feldman, in r²SCAN+rVV10 without spin, by our plane-wave PAW DFT code. That relaxed the cell's atoms again at its volume, to 0.003 eV/Å, and found its force constants by perturbation theory, at 500 eV and Γ. They were interpolated to 4×4×4 wavevectors, with the long-ranged forces of the Born charges. A mode's diffusivity sums its couplings to the others by the heat flux, and we gave that sum's delta function a Gaussian's standard deviation of 1.3 meV, which is four spacings of the lower half of the modes. The modes have Bose–Einstein statistics, and the structure is frozen at every temperature. Anharmonicity, the long free paths of sound waves, any electrons' heat and a film's interfaces are left out.", "known_error": "It usually reads low, and it failed its check on films. For about 55 bulk oxide glasses at room temperature, it gave a median 0.8 of the measured value, and 0.65 to 1.1 for eight in ten. About a quarter of those were measured as diffusivities, which we multiplied by our own heat capacities. For 19 oxide and nitride films the median was 0.8 too, but that range was 0.5 to 1.6, and it predicted the changes between one laboratory's films no better than assuming none. In–Zn and In–Ga–Zn oxides read 0.45 to 0.75, and no oxide of Hf or Zr could be checked. Other temperatures are nearly unchecked, and the cold values can be much lower still, as Si₃N₄'s was at 100 K.", "at_300_k_w_per_m_k": 0.689, "along_x_y_and_z_at_300_k_w_per_m_k": [0.61, 0.74, 0.716], "by_temperature_w_per_m_k": {"100 K": 0.388, "150 K": 0.51, "200 K": 0.591, "250 K": 0.647, "300 K": 0.689, "400 K": 0.744, "500 K": 0.778, "600 K": 0.8}}, "dielectric_response": {"method": "Perturbation theory in r²SCAN+rVV10 by our DFT code, on a shifted 2×2×2 mesh, with the ions' part from the harmonic modes at Γ. One soft mode can dominate that part in a cell.", "known_error": "These weren't themselves checked against measurements. In 356 oxide cells both constants were a median 2% above those of a method in VASP, whose static constant erred by about 25% against measured oxides. That one was 1.6 to 1.8 times too high for five of nine films with much La or Zr, and only 0.4 to 0.6 of the four highest measured constants, those of Nb₂O₅, SrTa₂O₆, LaLuO₃ and a bismuth borate.", "electronic_dielectric_constant": 2.67, "static_dielectric_constant": 8.02, "mean_born_charges_e": {"Ge": 3.36, "O": -1.75, "Si": 3.23, "Sr": 2.47}}, "run_times": ["r²SCAN+rVV10 relaxation, perturbation theory with a field and Allen–Feldman sums in our DFT code (99 atoms): 560 s on 16 vCPUs (AMD EPYC)."]}